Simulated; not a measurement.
{"title": "the first reaction of H• near the Ge–Ge back bond of (*Ge)₂GeCl₂, on Ge(100)-(2×1), with one Cl on each dimer atom (after 1 Cl₂)", "sort": "an etchant's first reaction at a bond", "process": "chemical etching, by neutral molecules or atoms in a vacuum, with no ions, light or solvent", "equation": "the surface + H(g) → H (on its neighbour Ge42), with the surface's Ge37–Ge42 parted", "notation": "A star marks an atom that is bound to the rest of the solid, a dot a dangling bond, and (g) one molecule or atom in the gas.", "surface": "Ge(100)-(2×1), with one Cl on each dimer atom. The surface had already been through (*Ge)₂(*GeCl)GeCl + Cl₂(g) → (*Ge)₂GeCl₂ + *GeCl₂. Each earlier step gave the lowest such product that a search found, whatever its barrier.", "molecules": ["H, hydrogen atom"], "method": {"slab": "The slab was cut from the bulk crystal, with 7 atomic layers and an H-capped back. The lowest 2 layers and their H are held. For this record DFT relaxed all but the 32 held atoms of the slab's 82 (Ge₅₆H₁₆Cl₁₀), in a periodic cell of 11.31 by 11.31 Å at 90° (1.28 nm²) that is 25 Å high.", "dft": "Plane-wave PAW DFT, with a cutoff of 510 eV (around which the plane waves fade out), a 2×2 mesh of k-points shifted from Γ by 0.5 and 0.5 of a step, Gaussian smearing of 0.01 eV and a dipole correction. Each gas is one molecule in a box, at the same cutoff. Structures were converged on r²SCAN+rVV10's own forces, to 0.03 eV/Å unless a doubt says otherwise, by our optimiser, in which a learned potential only chooses the next point. Each energy is then a single point with a search for lower electronic states, magnetic ones included. The values in HSE06-D3(BJ), rev-vdW-DF2 and RPBE are such single points on r²SCAN+rVV10's structures, and not those methods' own minima or saddles. RPBE has no dispersion term, so can put a state that dispersion binds, as it does a large adsorbed molecule, far too high.", "search": "Paths were searched with the potential PET-MAD (PET-MAD-S 1.6, learned from r²SCAN without spin), with D3(BJ) added. From 3 choices of reacting atoms it relaxed 80 poses with the bonds half made, tried to climb from 5 of them to saddles, and drove the bonds from 26 other starts, and found 0 paths. The choices were of these sorts: at the reacting atom; at its neighbour. 2 of the lowest paths were then tried in DFT. The record gives one that runs downhill from the gas if there is one, and otherwise the lowest, preferring those without side reactions. Each saddle has a negative curvature in DFT, and was followed down on both sides. A lower path, or another reaction altogether, may exist. Any barrier between the gas and the path's start wasn't searched for in DFT. Beside those counts, a second search from 25 new starts, with another learned potential, offered DFT two further paths. The path that is given came from it. Paths that begin after some other reaction were refused.", "clusters": "A value “on a cluster” is the slab's in HSE06-D3(BJ), plus the named method's less HSE06-D3(BJ)'s on H19Ge9, which is cut from each structure around the reacting atoms, with H on its 18 cut bonds. A gas is its own cluster. Those runs are the DFT code's, all-electron and scalar-relativistic, with the functionals in x2c-TZVPPall with added diffuse functions, and with no counterpoise correction. Whatever the cluster leaves out, such as most of a molecule's binding by dispersion, stays the hybrid's. As a test of the cut, the change from r²SCAN+rVV10 to HSE06-D3(BJ) in the reaction energy differs by 0.03 eV between cluster and slab, or 3% of that value.", "zero_point_terms": "They are harmonic, from the vibrations of 6 atoms at and around the reacting bonds, with all the others held.", "warnings": "The optimiser's points go through the program's interface for dynamics, which can warn of a trajectory's energy whenever the search jumps to an unrelated structure. A real change of electronic state at a given structure shows against its single point, and is then listed as a doubt."}, "known_errors": ["For five abstractions of H from silanes and germane by H or Br atoms in the gas, whose measured activation energies are 0.03 to 0.22 eV, r²SCAN+rVV10 and HSE06-D3(BJ) gave no barrier, and CCSD(T) on r²SCAN+rVV10's paths was 67% too low, so all missed our mark. The highest step of one atom's removal didn't predict the measured activation energies of eight whole etches of Si and SiO₂, and missed our mark. Three of those, all by halogens or their atoms, had a stage for which no path to a stable product was found, and the other five were off by 0.8 eV on average (about 80%).", "In a random 44 steps with a whole barrier, a harder search from another seed moved that by a mean 0.04 eV (3%), and lowered no highest saddle by over 0.05 eV, but in two it found only a barrier 0.3 or 0.5 eV (5 or 48%) higher. Of eight with a partial or stray path, it lowered one by 1.05 eV (75% of those barriers' mean). Of 11 with no barrier, it gave a saddle in one. ", "Energies are electronic ones, extrapolated to no smearing, with no zero-point, thermal or entropy terms and no spin–orbit coupling. They hold for this slab and coverage, and the slab's size wasn't varied for this case.", "A surface that earlier steps prepared may not be in its lowest form. ", "Only this bond was searched, so the etchant may react more easily at another. "], "doubts": ["Semilocal DFT spreads an unpaired electron too widely, which usually lowers a radical's barriers, and can remove them.", "Some of these results are doubtful; see the notes after them."], "reacting_bonds": {"mechanism_searched": "A search for the cleavage of just this bond found no path from the whole etchant and surface. So this one asked only for the radical's binding to either of its atoms, and the equation tells what followed. A further try then did find a path for that cleavage, which has a record of its own.", "how_the_search_began": "at its neighbour", "bonds_to_form": ["Ge42–H83"]}, "outcome": "One saddle was found on the path.", "values": [{"quantity": "barrier", "definition": "The energy of the saddle less that of the path's start.", "eV": {"r²SCAN+rVV10": 0.01, "HSE06-D3(BJ)": 0.05, "rev-vdW-DF2": 0.02, "RPBE": 0.09, "ωB97M-V on a cluster": 0.08}, "agreement": "The slab's 3 methods with dispersion span 0.04 eV.", "zero_point_term_to_add_eV": {"r²SCAN+rVV10": 0.01}}, {"quantity": "saddle's energy from the gas", "definition": "The energy of the saddle less that of the reactants apart. It's negative where the saddle lies below the gas's level.", "eV": {"r²SCAN+rVV10": -0.07, "HSE06-D3(BJ)": 0.02, "rev-vdW-DF2": -0.06, "RPBE": 0.19, "ωB97M-V on a cluster": 0.08}, "agreement": "The slab's 3 methods with dispersion lie on both sides of zero, and span 0.09 eV. RPBE, without dispersion, has the opposite sign to r²SCAN+rVV10. ωB97M-V on a cluster has the opposite sign to r²SCAN+rVV10.", "zero_point_term_to_add_eV": {"r²SCAN+rVV10": 0.04}}, {"quantity": "reverse barrier", "definition": "The energy of the saddle less that of the path's end.", "eV": {"r²SCAN+rVV10": 1.02, "HSE06-D3(BJ)": 0.99, "rev-vdW-DF2": 1.18, "RPBE": 1.15, "ωB97M-V on a cluster": 1.14}, "agreement": "The slab's 3 methods with dispersion span 0.19 eV, or 19% of r²SCAN+rVV10's value.", "zero_point_term_to_add_eV": {"r²SCAN+rVV10": -0.15}}, {"quantity": "largest rise", "definition": "Each method's own largest rise from one state to a later one, between the reactants and the products, among the states that it calculated. In r²SCAN+rVV10 it's from the path's start to the saddle.", "eV": {"r²SCAN+rVV10": 0.01, "HSE06-D3(BJ)": 0.05, "rev-vdW-DF2": 0.02, "RPBE": 0.19, "ωB97M-V on a cluster": 0.08}, "agreement": "The slab's 3 methods with dispersion span 0.04 eV.", "zero_point_term_to_add_eV": {"r²SCAN+rVV10": 0.01}}, {"quantity": "adsorption energy", "definition": "The energy of the path's start less that of the reactants apart. It's negative where the gas binds, before it reacts. Only places near the reacting sites were searched.", "eV": {"r²SCAN+rVV10": -0.08, "HSE06-D3(BJ)": -0.02, "rev-vdW-DF2": -0.07, "RPBE": 0.09, "ωB97M-V on a cluster": 0.0}, "agreement": "The slab's 3 methods with dispersion agree on the sign, and span 0.06 eV. RPBE, without dispersion, has the opposite sign to r²SCAN+rVV10.", "zero_point_term_to_add_eV": {"r²SCAN+rVV10": 0.03}}, {"quantity": "reaction energy", "definition": "The energy of the path's end less that of the reactants apart. It's negative where the step releases energy. The product is the minimum in which this path ends, and may not be the lowest.", "eV": {"r²SCAN+rVV10": -1.08, "HSE06-D3(BJ)": -0.97, "rev-vdW-DF2": -1.23, "RPBE": -0.96, "ωB97M-V on a cluster": -1.06}, "agreement": "The slab's 3 methods with dispersion agree on the sign, and span 0.26 eV, or 24% of r²SCAN+rVV10's value. RPBE, without dispersion, has the same sign as r²SCAN+rVV10.", "zero_point_term_to_add_eV": {"r²SCAN+rVV10": 0.18}}], "rate_constants": {"about": "log₁₀ of rates in s⁻¹ over one saddle at one site, by harmonic transition-state theory. Each takes its method's energies, and r²SCAN+rVV10's quantum vibrations of the atoms that the zero-point terms cover, with those under 50 cm⁻¹ raised to that. The spread is that of the methods with dispersion. It isn't the whole error, since tunnelling, other paths, anharmonic motion and the other atoms' entropy are left out. None is given where a barrier is too low for the theory, or from a molecule that the method binds by under 3kT. They haven't been checked against measurements, and aren't rates of growth or etching.", "tables": [{"of": "From the gas over the saddle. It's for a free site and an ideal gas at 1 Torr, and holds while adsorbed molecules mostly desorb again. None is given where they would mostly fill the site.", "rates": [{"celsius": 25, "log10_per_second": {"r²SCAN+rVV10": null, "HSE06-D3(BJ)": 4.6, "rev-vdW-DF2": null, "RPBE": 1.8, "ωB97M-V on a cluster": 3.5}}, {"celsius": 250, "log10_per_second": {"r²SCAN+rVV10": null, "HSE06-D3(BJ)": 4.9, "rev-vdW-DF2": 5.7, "RPBE": 3.3, "ωB97M-V on a cluster": 4.3}}, {"celsius": 600, "log10_per_second": {"r²SCAN+rVV10": null, "HSE06-D3(BJ)": 5.1, "rev-vdW-DF2": 5.6, "RPBE": 4.2, "ωB97M-V on a cluster": 4.8}}]}, {"of": "Backwards from the path's end over the saddle.", "rates": [{"celsius": 25, "log10_per_second": {"r²SCAN+rVV10": -2.1, "HSE06-D3(BJ)": -1.6, "rev-vdW-DF2": -4.8, "RPBE": -4.3, "ωB97M-V on a cluster": -4.2}, "spread_in_decades": 3.2}, {"celsius": 250, "log10_per_second": {"r²SCAN+rVV10": 4.6, "HSE06-D3(BJ)": 4.8, "rev-vdW-DF2": 3.0, "RPBE": 3.3, "ωB97M-V on a cluster": 3.4}, "spread_in_decades": 1.8}, {"celsius": 600, "log10_per_second": {"r²SCAN+rVV10": 8.2, "HSE06-D3(BJ)": 8.3, "rev-vdW-DF2": 7.2, "RPBE": 7.4, "ωB97M-V on a cluster": 7.4}, "spread_in_decades": 1.1}]}]}, "states": {"about": "All of these are r²SCAN+rVV10's, unless a key names another method. An atom's number is its place in the cell, and a bonded neighbour is any atom within about 1.3 times the sum of the covalent radii, which at a saddle can be a mere contact. Energies count from the surface before the step, with any arriving gas far away. An imaginary wavenumber is from DFT's curvature along a direction that the optimiser's model gave, so its size is a lower limit. Stiff vibrations are the harmonic ones above 1300 cm⁻¹, of the atoms around the reacting bonds alone. Bader's charges are left out where their basins were doubtful, and on a slab with covalent bonds between like atoms, where their signs can mislead. Löwdin's are on another scale, and are too positive by the electrons that their orbitals miss, as their mean shows. Atoms' moments are Hirshfeld's. A slab's gap and edges are those of the whole thin slab at its k-points, surface states and underside included, so they aren't the material's own. Those points omit Γ, so they can overstate even the slab's gap, and serve only to compare states. The dipole is the whole cell's, and is positive where its positive end is on top.", "in_order": [{"state": "the surface before the step", "is": "a minimum", "bonded_neighbours_Å": {"Ge42": "Ge49 2.41, Ge34 2.42, Ge37 2.45, Ge50 2.46"}, "loewdin_charges_e": {"Ge42": -0.02, "mean of all atoms": 0.03}, "gap_eV": {"r²SCAN+rVV10": 1.29, "HSE06-D3(BJ)": 1.71}, "band_edges_from_the_vacuum_eV": {"r²SCAN+rVV10": {"highest_filled": -6.42, "lowest_empty": -5.13}, "HSE06-D3(BJ)": {"highest_filled": -6.68, "lowest_empty": -4.97}}, "dipole_e_Å": -1.14}, {"state": "the arriving gas", "is": "an atom of H", "bonded_neighbours_Å": {"H83": "none"}, "loewdin_charges_e": {"H83": 0.0, "mean of all atoms": 0.0}, "moments_muB": {"molecule": 1.0, "H83": 1.0}}, {"state": "the path's start", "is": "a minimum", "energy_eV": -0.08, "lengths_Å": {"Ge42–H83": 4.79}, "bonded_neighbours_Å": {"Ge42": "Ge49 2.42, Ge34 2.42, Ge37 2.46, Ge50 2.47", "H83": "none"}, "loewdin_charges_e": {"Ge42": -0.02, "H83": -0.01, "mean of all atoms": 0.03}, "moments_muB": {"cell": 1.0, "H83": 0.88}, "gap_eV": {"r²SCAN+rVV10": 1.29, "HSE06-D3(BJ)": 1.71}, "dipole_e_Å": -1.16}, {"state": "the saddle", "is": "a saddle", "energy_eV": -0.07, "lengths_Å": {"Ge42–H83": 3.92}, "imaginary_wavenumber_per_cm": 156, "bonded_neighbours_Å": {"Ge42": "Ge34 2.42, Ge49 2.44, Ge50 2.48, Ge37 2.48", "H83": "none"}, "loewdin_charges_e": {"Ge42": -0.01, "H83": -0.03, "mean of all atoms": 0.03}, "moments_muB": {"cell": 1.0, "H83": 0.81}, "gap_eV": {"r²SCAN+rVV10": 1.29, "HSE06-D3(BJ)": 1.71}, "dipole_e_Å": -1.14}, {"state": "the path's end", "is": "a minimum", "energy_eV": -1.08, "lengths_Å": {"Ge42–H83": 1.55}, "stiff_vibrations_per_cm": [2027], "bonded_neighbours_Å": {"Ge42": "H83 1.55, Ge49 2.43, Ge34 2.44, Ge50 2.47", "H83": "Ge42 1.55"}, "loewdin_charges_e": {"Ge42": 0.05, "H83": 0.0, "mean of all atoms": 0.03}, "moments_muB": {"cell": 1.0, "Ge37": 0.43}, "gap_eV": {"r²SCAN+rVV10": 0.57, "HSE06-D3(BJ)": 0.87}, "dipole_e_Å": -1.17, "other_bonds_since_the_reactants": "Ge37–Ge42 parted"}]}, "structures": {"about": "Positions in Å of the reacting groups and the atoms that hold them, with the vacuum along +z. The minima and saddles are r²SCAN+rVV10's. The slab is periodic in its plane, so two bonded atoms may be printed a cell apart.", "the path's start": "Ge34 5.61 8.57 12.57; Ge37 8.41 5.69 12.51; Ge42 7.11 7.24 13.93; Ge49 5.88 5.72 15.36; Ge50 9.02 8.09 15.25; H83 5.81 8.26 18.42", "the saddle": "Ge34 5.62 8.57 12.56; Ge37 8.39 5.70 12.55; Ge42 7.08 7.25 13.98; Ge49 5.83 5.72 15.40; Ge50 9.02 8.09 15.27; H83 5.90 8.20 17.59", "the path's end": "Ge34 5.63 8.56 12.59; Ge37 8.41 5.67 12.53; Ge42 6.67 7.83 14.67; Ge49 5.79 5.76 15.59; Ge50 9.04 8.06 15.32; H83 6.12 8.87 15.67"}, "notes_on_the_results": {"doubts": ["The layer is crowded, with a Cl of the reacting atom 2.97 Å from another atom's, and the energies include that strain or its relief.", "By the path's end, Ge37–Ge42 parted too. The search didn't ask for that, and the energies include it.", "Another proposed path, which might be lower, came to nothing in DFT. It reacted in another way first.", "At the saddle none of the step's own bonds is clearly forming or breaking: each is either well beyond a bond's length or little changed by the unstable mode, in which H83 moves most. So it's either a very loose saddle or that of another motion on the way, such as a group's turning. Values that rest on it are this path's, and a better path may lie lower."]}, "run_times": ["search for the lowest product with the learned potential PET-MAD and D3(BJ), 2 runs (82 to 83 atoms): 235 to 240 s each on 16 vCPUs (AMD EPYC).", "r²SCAN+rVV10 relaxation, with the learned potential PET-MAD choosing the steps, 15 runs (80 to 83 atoms): 44 to 832 s each on 16 vCPUs (AMD EPYC, Intel Xeon).", "r²SCAN+rVV10 single point, with a search for lower electronic states, 20 runs (80 to 83 atoms): 87 to 1,242 s each on 16 vCPUs (AMD EPYC, Intel Xeon).", "r²SCAN+rVV10 relaxation of a molecule in the DFT code, with the learned potential PET-MAD choosing the steps, 2 runs (1 to 2 atoms): 10 to 36 s each on 8 vCPUs (AMD EPYC).", "r²SCAN+rVV10 single point of a molecule in the DFT code, with a search for lower electronic states, 2 runs (1 to 2 atoms): 13 to 39 s each on 8 vCPUs (AMD EPYC).", "relaxations with the learned potential PET-MAD and D3(BJ) (82 atoms): 156 s on 8 vCPUs (AMD EPYC).", "search for the step's paths with the learned potential PET-MAD and D3(BJ), 2 runs (83 atoms): 2,279 to 3,770 s each on 16 vCPUs (AMD EPYC).", "starts for a second search with the learned potential PET-MAD and D3(BJ), 2 runs (83 atoms): 225 to 256 s each on 8 vCPUs (AMD EPYC).", "searches for saddles and their ends with a learned potential, and not DFT, 2 runs (83 atoms): 23 to 52 s each on one shared H100.", "rev-vdW-DF2 single point of a molecule in the DFT code, with a search for lower electronic states (1 atoms): 11 s on 8 vCPUs (AMD EPYC).", "RPBE single point of a molecule in the DFT code, with a search for lower electronic states (1 atoms): 8 s on 8 vCPUs (AMD EPYC).", "HSE06-D3(BJ) single point of a molecule in the DFT code, with a search for lower electronic states (1 atoms): 8 s on 8 vCPUs (AMD EPYC).", "rev-vdW-DF2 single point, with a search for lower electronic states, 5 runs (82 to 83 atoms): 107 to 217 s each on 16 vCPUs (AMD EPYC).", "RPBE single point, with a search for lower electronic states, 5 runs (82 to 83 atoms): 56 to 208 s each on 16 vCPUs (AMD EPYC, Intel Xeon).", "HSE06-D3(BJ) single point, with a search for lower electronic states, 3 runs (82 to 83 atoms): 19 to 25 s each on one H200.", "r²SCAN+rVV10 force constants by finite differences in the DFT code, 8 runs (82 to 83 atoms): 521 to 3,827 s each on 16 vCPUs (AMD EPYC, Intel Xeon).", "r²SCAN+rVV10 force constants by finite differences in the DFT code (1 atoms): 29 s on 8 vCPUs (AMD EPYC).", "single points on a second search's paths with the learned potential PET-MAD and D3(BJ) (83 atoms): 55 s on 4 vCPUs (Intel Xeon).", "r²SCAN+rVV10 search for saddles and their ends in the DFT code, with the learned potential PET-MAD choosing the steps (83 atoms): 10,351 s on 16 vCPUs (Intel Xeon).", "rev-vdW-DF2 single points on 3 structures in the DFT code, with a search for lower electronic states (83 atoms): 715 s on 16 vCPUs (AMD EPYC).", "RPBE single points on 3 structures in the DFT code, with a search for lower electronic states (83 atoms): 398 s on 16 vCPUs (Intel Xeon).", "HSE06-D3(BJ) single points on 3 structures in the DFT code, with a search for lower electronic states (83 atoms): 75 s on one H100.", "single points of a molecule or a capped cluster in HSE06-D3(BJ), ωB97M-V, r²SCAN+rVV10, in a triple-zeta basis, in the DFT code, 5 runs (1 to 28 atoms): 4 to 137 s each on 8 vCPUs (AMD EPYC, Intel Xeon).", "search for open lines to the bond with the learned potential PET-MAD and D3(BJ) (83 atoms): 438 s on 16 vCPUs (AMD EPYC).", "r²SCAN+rVV10 search for a direct attack in the DFT code, with the learned potential PET-MAD choosing the steps, 5 runs (83 atoms): 1,132 to 6,716 s each on 16 vCPUs (AMD EPYC, Intel Xeon).", "first guesses at the step's saddles with the learned potential PET-MAD and D3(BJ) (83 atoms): 251 s on 16 vCPUs (AMD EPYC).", "relaxations with a learned potential, and not DFT (83 atoms): 21 s on one shared H100.", "checks of the proposed structures with the learned potential PET-MAD and D3(BJ) (83 atoms): 18 s on 8 vCPUs (AMD EPYC).", "search for an intact product with the learned potential PET-MAD and D3(BJ) (83 atoms): 437 s on 16 vCPUs (AMD EPYC).", "HSE06-D3(BJ) single point, with a search for lower electronic states, 2 runs (83 atoms): 366 to 936 s each on 32 vCPUs (AMD EPYC, Intel Xeon)."]}